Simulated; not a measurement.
{"formula": "Ba2BiFeS5", "space_group": "Pnma", "property": "sound speeds, the Debye temperature, and rough estimates of the thermal conductivity", "method": {"name": "Christoffel's equation for sound, starting from the crystal as relaxed in PBEsol", "program": "dft", "run_in": "PBEsol", "by_quantity": ["Debye temperature, longitudinal speed of sound, transverse speed of sound: PBEsol, from the elastic constants"], "in_general": "The elastic constants, from strained cells in the ground state's own method, give the speeds and the Debye temperature. Cahill's model gives the conductivity of a glass, and Slack's formula a rough one for the crystal, with no scattering calculated and the anharmonicity guessed from Poisson's ratio. In our test on 51 measured crystals, with r²SCAN's elastic constants, Slack's was typically off by a factor of 2.6, either way. The ground state's own program gives the stresses. Our own scripts fit the elastic constants to them, and apply the published formulas."}, "values": {"longitudinal_sound_speed_of_a_polycrystal_in_km/s": 3.43, "shear_sound_speed_of_a_polycrystal_in_km/s": 1.95, "Debye_mean_of_the_sound_speeds_in_km/s": 2.12, "highest_sound_speed_in_any_direction_in_km/s": 4.14, "lowest_sound_speed_in_any_direction_in_km/s": 1.22, "acoustic_impedance_of_a_polycrystal_in_MRayl": 17.6, "Debye_temperature_from_the_elastic_constants_in_K": 216, "least_lattice_thermal_conductivity_at_300_K_by_Cahill's_model_in_W/(m_K)": 0.46, "lattice_thermal_conductivity_at_300_K_by_Slack's_formula_in_W/(m_K)": 0.9}, "structure": {"cell": {"a": 11.931, "b": 8.847, "c": 8.568}, "sites": [["Ba", "8d", 0.1778, 0.0116, 0.1122], ["Bi", "4c", 0.4882, 0.25, 0.9553], ["Fe", "4c", 0.4054, 0.25, 0.3297], ["S", "4c", 0.0044, 0.25, 0.9559], ["S", "4c", 0.2237, 0.25, 0.3845], ["S", "4c", 0.2828, 0.25, 0.8674], ["S", "8d", 0.0536, 0.5466, 0.6851]], "relaxed_in": "PBEsol", "starting_structure": "a measured one from the Crystallography Open Database"}, "notes_on_the_results": {"notes": ["Sound, from the elastic constants by the DFT code's PBEsol: in a polycrystal 3.43 km/s lengthwise and 1.95 in shear, from a bulk modulus of 34.4 GPa, a shear modulus of 19.5 GPa and a density of 5.14 g/cm³. Its acoustic impedance is 17.6 MRayl.", "The three waves' speeds in km/s are 3.75, 2.01 and 1.90 along a; 3.94, 2.61 and 2.01 along b; 2.69, 2.61 and 1.90 along c. Over all directions they range from 1.22 to 4.14.", "Debye temperature: 216 K, from a mean speed of 2.12 km/s, which is over the single crystal's directions and weights the slowest waves most.", "Cahill's model gives 0.46 W/(m K) at 300 K for the conductivity that its lattice would have as a glass, which is roughly the least that it could have.", "Slack's formula gives 0.92 W/(m K) at 300 K, for 36 atoms in the primitive cell and a Grüneisen parameter of 1.56, which is only guessed from Poisson's ratio, 0.26. No scattering of phonons was calculated."]}, "run_times": {"this_calculation": ["PBEsol relaxation in a fixed cell for the elastic constants, 9 runs (72 atoms, 32 k-points, spin-polarised): from 3.0 min to 9.1 min (both of those: 5 steps) on 16 vCPUs, summing to 46 min.", "PBEsol single point for the elastic constants (72 atoms, 32 k-points, spin-polarised): 3.1 min on 16 vCPUs (Intel Xeon).", "Together these used 13 vCPU-hours."]}}